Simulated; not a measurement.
{"formula": "TmMoO4F", "space_group": "C2/m", "property": "point defect", "of": {"defect": "N on O's site", "site": ["O", "8j", 0.2094, 0.3082, 0.158]}, "method": {"name": "DD-RSH-CAM supercell at one k-point, with the atoms held where r²SCAN left them after a search in PBEsol, and corrected for its size", "program": "VASP 6.6.1, with our DFT code for the band gap and the permittivities, and pydefect 0.10.1 for the correction", "known_error": "Four deep acceptors' levels were 0.4 to 1.2 eV deeper than measured."}, "notes": ["Only the nearest neighbours are listed, so longer bonds may be left out.", "The remaining notes are on the crystal's structure and ground state.", "Tm is calculated as trivalent, with its 4f electrons held in the core, so their moment and levels are left out. Its PAW file is pslibrary's, regenerated with an added f projector that was set by agreement with VASP.", "Tm's empty 4f level may really lie below the conduction band, and narrow the gap.", "The gap in r²SCAN is usually too narrow, unless a real 4f level lies inside it."], "caution": "Some of these results are doubtful; see the notes after them.", "structure": {"cell": {"a": 9.344, "b": 7.185, "c": 6.868, "beta": 108.5}, "sites": [["Tm", "4i", 0.2017, 0, 0.1052], ["Mo", "4i", 0.3475, 0, 0.7195], ["O", "4i", 0.2605, 0, 0.4548], ["O", "4i", 0.4563, 0, 0.2215], ["O", "8j", 0.2094, 0.3082, 0.158], ["F", "4i", 0.0128, 0, 0.8287]], "relaxed_in": "r²SCAN", "starting_structure": "a calculated one from the Open Quantum Materials Database"}, "values": {"host_band_gap_eV": 7.32, "stable_charges": [2, 1, 0, -1], "transition_levels": [{"charges": "+2/+1", "above_valence_band_eV": 2.72, "below_conduction_band_eV": 4.6}, {"charges": "+1/0", "above_valence_band_eV": 3.12, "below_conduction_band_eV": 4.2}, {"charges": "0/-1", "above_valence_band_eV": 4.04, "below_conduction_band_eV": 3.28}]}, "ground_state": {"method": "r²SCAN", "program": "our DFT code", "energy_above_hull_meV_per_atom": 28, "magnetic_order_without_4f_moments": "none"}, "notes_on_the_results": {"notes": ["Charges from +3 to −1 were calculated, in a supercell of 56 atoms whose images lie 9.7 Å apart. There, at one mean-value k-point, away from Γ, VASP relaxed 18 defect structures with PBEsol, and then, with r²SCAN, the best at each charge that the defect held. A relaxation stops, often at its first step in the second functional, once it is predicted to gain under 4 meV more in the first or 8 meV in the second, and that gain is counted. One that runs out of steps may have up to 50 meV left. The size correction (after Kumagai and Oba) uses a static permittivity of 7.5 to 9.8 by axis. Of three sites it is on the one that is lowest at a charge of −1, by 0.20 and 0.31 eV in PBEsol. Its other charges were started only there, and on another site its levels may differ.", "VASP then ran DD-RSH-CAM on five of the defect's structures and on the perfect cell, with the atoms held. Those are the states that were stable in r²SCAN or might become so, and the hybrid hasn't tested any other charge. The valence-band top is the perfect cell's highest level, moved by r²SCAN's step from its k-point to the true top, and the gap of 7.3 eV is DD-RSH-CAM's by our DFT code. The 4f electrons of Tm are held in the core, so any band edge, level or trapping that they would bring is left out. DD-RSH-CAM's share of exact exchange falls from 100% at short range to 32% at long range, which is the inverse of the crystal's electronic permittivity, and is half way between at 0.4 Å. Where a band edge is made of d levels whose shell isn't full, DD-RSH-CAM's gap can be far too wide: by 1 to 3 eV in the monoxides from MnO to NiO (Liu et al., 2020, J. Phys.: Condens. Matter 32, 015502). In our tests it is 0.7 eV too wide in TiO₂, whose shell is empty, and in LiCoO₂, whose cobalt has no moment, it is 6.5 eV where HSE06 gives 4.2.", "As the Fermi level rises through the gap, the defect's charge goes from +2 to +1, then 0, then −1. (+2/+1) lies 2.72 eV above the valence-band top and 4.60 eV below the conduction-band bottom. (+1/0) lies 3.12 eV above the valence-band top and 4.20 eV below the conduction-band bottom. (0/−1) lies 4.04 eV above the valence-band top and 3.28 eV below the conduction-band bottom.", "Counting from the valence-band top, the study from r²SCAN's energies, in HSE06's gap of 5.2 eV, has (+2/+1) at 1.04 eV; (+1/0) at 1.81 eV; (0/−1) at 2.49 eV. That puts (+2/+1) 4.17 eV, (+1/0) 3.41 eV and (0/−1) 2.73 eV below HSE06's conduction-band bottom.", "At a charge of −1, it has 1 Mo at 1.74 Å and 1 Tm at 2.25 Å, where O had 1 Mo at 1.78 Å and 1 Tm at 2.24 Å. At a charge of 0, with one unpaired electron and 58% of the atoms' spin on one N, it has 1 Mo at 1.83 Å and 1 Tm at 2.33 Å, where O had 1 Mo at 1.78 Å and 1 Tm at 2.24 Å. At a charge of +1, it has 1 O at 1.49 Å, 1 Mo at 1.91 Å and 1 Tm at 2.42 Å, where O had 1 Mo at 1.78 Å and 1 Tm at 2.24 Å, and lies 0.6 Å off the site, and one O atom has moved 0.9 Å towards the defect's site. At a charge of +2, with one unpaired electron and 59% of the atoms' spin on one N, it has 1 O at 1.39 Å, where O had 1 Mo at 1.78 Å and 1 Tm at 2.24 Å (of which 1 Tm is now 2.47 Å away and 1 Mo is now 2.03 Å away), and lies 0.7 Å off the site, and one O atom has moved 1.0 Å towards the defect's site.", "At a charge of −1, DD-RSH-CAM leaves a force of 2.0 eV/Å, net of any in the perfect cell, on an atom, so that state might gain up to some tenths of an eV by relaxing.", "The remaining notes are on the crystal's structure and ground state.", "The crystal lies 28 meV per atom above another structure of this formula, one from the Materials Project in space group P2_1/c."]}, "run_times": {"this_property": ["Our DFT code, r²SCAN DFPT permittivity and Born charges with their ground state (14 atoms, 48 k-points): 2.0 min on 16 vCPUs (Intel Xeon).", "Our DFT code, RPA@r²SCAN dielectric matrix at one q-point with its ground state (14 atoms, 4 k-points, 912 empty bands, 150 eV screening cutoff): 37 s on 16 vCPUs (Intel Xeon).", "Our DFT code, DD-RSH-CAM single point (14 atoms, 30 k-points): 71 s on 16 vCPUs (Intel Xeon).", "Our DFT code, DD-RSH-CAM's screened stand-in single point with band energies (14 atoms, 30 k-points, bands at 3 k-points): 79 s on 16 vCPUs (Intel Xeon).", "Our DFT code, r²SCAN single point (14 atoms, 48 k-points): 11 s on 4 vCPUs (Intel Xeon).", "Our DFT code, HSE06 single point with band energies (14 atoms, 30 k-points, bands at 3 k-points): 58 s on 16 vCPUs (Intel Xeon).", "Our DFT code, r²SCAN single point with band energies (14 atoms, 105 k-points, bands at 4 k-points): 32 s on 4 vCPUs (Intel Xeon).", "Our DFT code, r²SCAN DFPT Γ-point phonons, permittivity and Born charges with their ground state (14 atoms, 48 k-points): 4.7 min on 16 vCPUs (AMD EPYC).", "pydefect, finite-size charge corrections, 23 runs: 2 to 4 s each on 4 vCPUs, summing to 59 s.", "Its runs, timed or not, include those on the perfect crystal, and the semilocal search for the defect's structures."]}}